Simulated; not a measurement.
{"formula": "C5H6AgClN2O4", "space_group": "P-1", "property": "point defect", "of": {"defect": "C vacancy", "site_is_one_of": [["C", "2i", 0.0312, 0.1967, 0.3619], ["C", "2i", 0.0272, 0.3895, 0.1942], ["C", "2i", 0.1155, 0.2567, 0.2377], ["C", "2i", 0.1439, 0.5467, 0.7275], ["C", "2i", 0.1398, 0.7321, 0.5659]]}, "method": {"name": "r²SCAN+rVV10 supercell at one k-point, searched from several starting structures in PBEsol, corrected for its size, and set against HSE06's band edges", "program": "VASP 6.6.1, with our DFT code for the band edges and the permittivity, and pydefect 0.10.1 for the correction"}, "notes": ["Only the nearest neighbours are listed, so longer bonds may be left out.", "The remaining notes are on the crystal's structure and ground state.", "r²SCAN+rVV10 puts Cu's and Ag's filled d levels too high, so such a compound's gap is typically 0.6 to 1.1 eV too narrow, and can close."], "caution": "Some of these results are doubtful; see the notes after them.", "values": {"stable_charges": null, "transition_levels": null, "formation_energy_with_fermi_level_at_valence_band_top_eV": null, "formation_energy_with_fermi_level_in_mid_gap_eV": null}, "structure": {"cell": {"a": 4.991, "b": 8.864, "c": 9.461, "alpha": 93.17, "beta": 97.54, "gamma": 100.96}, "sites": [["Ag", "1a", 0, 0, 0], ["Ag", "1h", 0.5, 0.5, 0.5], ["C", "2i", 0.0312, 0.1967, 0.3619], ["C", "2i", 0.0272, 0.3895, 0.1942], ["C", "2i", 0.1155, 0.2567, 0.2377], ["C", "2i", 0.1439, 0.5467, 0.7275], ["C", "2i", 0.1398, 0.7321, 0.5659], ["O", "2i", 0.1664, 0.7992, 0.1898], ["O", "2i", 0.3991, 0.056, 0.8424], ["O", "2i", 0.4267, 0.2395, 0.6691], ["O", "2i", 0.4832, 0.6763, 0.084], ["N", "2i", 0.2306, 0.6064, 0.6098], ["N", "2i", 0.274, 0.1843, 0.1565], ["H", "2i", 0.0967, 0.0949, 0.4009], ["H", "2i", 0.0925, 0.4423, 0.1006], ["H", "2i", 0.2147, 0.4438, 0.759], ["H", "2i", 0.2071, 0.7751, 0.4688], ["H", "2i", 0.3776, 0.2522, 0.0896], ["H", "2i", 0.397, 0.1205, 0.2098], ["Cl", "2i", 0.4557, 0.7942, 0.1911]], "relaxed_in": "r²SCAN+rVV10", "starting_structure": "a measured one from the Crystallography Open Database"}, "ground_state": {"method": "r²SCAN+rVV10", "program": "our DFT code", "energy_above_hull_meV_per_atom": 631, "magnetic_order": "none"}, "notes_on_the_results": {"notes": ["Charges from +2 to −2 were calculated, in a supercell of 114 atoms whose images lie 11.0 Å apart. There, at one mean-value k-point, away from Γ, VASP relaxed nine defect structures with PBEsol, and then, with r²SCAN+rVV10, the best at each charge that the defect held. A relaxation stops, often at its first step in the second functional, once it is predicted to gain under 4 meV more in the first or 8 meV in the second, and that gain is counted. One that runs out of steps may have up to 50 meV left. The size correction (after Kumagai and Oba) uses a static permittivity of 4.3 to 6.0 by axis. Of the five sites that C has, only three were calculated.", "The band edges are HSE06's, by our DFT code, 4.1 eV apart. Aligned by the mean electrostatic potential, HSE06's valence-band top lies 0.63 eV below r²SCAN+rVV10's, and its conduction-band bottom 0.43 eV above r²SCAN+rVV10's, whose gap is 3.01 eV with the supercell's settings. Unless it is said below, a deep level stays put while those edges move, so its depth changes by that edge's shift.", "The defect's levels aren't settled, since at a charge of +2 and −2 the whole cell rearranged. Started from the same rearrangement, the perfect supercell gains nothing that matters in PBEsol, so the rearrangement is the defect's own, and reaches too far for this cell.", "The study goes on without counting those runs of the defect, so none of the numbers below is settled. That leaves no calculated state at a charge of +2 and −2, though one there may be stable. It may lie far lower, so any formation energy below may be far too high, and any charge beyond those that were calculated is a guess. As the Fermi level rises through the gap, the defect's charge goes from 0 to −1. (0/−1) lies 3.83 eV above the valence-band top and 0.24 eV below the conduction-band bottom.", "At a charge of 0, one H atom nearby moves 1.6 Å, and then has 1 C at 1.10 Å, while one other H atom moves 1.6 Å, and 3 atoms have between them formed 1 C–H bond of 1.10 Å and 1 C–N bond of 1.47 Å. At a charge of −1, with one unpaired electron and 50% of the atoms' spin on two C and one N, one H atom nearby moves 1.7 Å, and then has 1 C at 1.11 Å, while one other H atom moves 1.3 Å, and 3 atoms have between them formed 1 C–H bond of 1.10 Å and 1 C–N bond of 1.47 Å.", "Formation energy, not settled: 0.55 eV with the Fermi level in mid-gap (0.55 eV at the valence-band top and 0.31 eV at the conduction-band bottom), with a chemical potential, counted from the element at 0 K, of 0.00 eV for C, in equilibrium with elemental C, solid CO₂ from the Materials Project and solid C₃H₃O₃N₃ from the Materials Project. By these energies the crystal can't form from Cl₂, H₂, N₂ and O₂ at 1000 K and 1 bar (−1.20 eV for Cl, −0.71 eV for H, −1.03 eV for N and −1.10 eV for O), so, of the growths that its competing phases allow, the one that needs the least of those gases is taken, whether or not it is the best. These energies put the crystal 631 meV per atom above its competing phases of other formulas, so it is taken as level with them, which narrows the chemical potentials' range or fixes them.", "At a charge of −1 the defect can capture a hole from the valence-band top, which frees 3.83 eV. Its luminescence isn't settled, since its levels aren't, so these numbers are only for information. The atoms then move, by 3.8 amu^½ Å in mass-weighted distance, and give 0.59 eV to phonons, so the emission peaks at 3.24 eV. Of that relaxation, 0.24 eV is the correction for the cell's size, mostly for the ions' polarisation beyond it. The motion and its forces are only those within the cell. By the forces that set off that motion, the phonons' mean energy is 95 meV, and so the Huang–Rhys factor is 6.2. That makes the band 0.56 eV wide at half its height in the cold, and 0.57 eV at 300 K. The two states' parabolas cross 4.4 eV up, which is the classical barrier to capture without light. Any error in HSE06's gap passes into these energies.", "At a charge of +2 and −2 at least one starting structure didn't settle, or rearranged the whole cell, and is left out. It didn't settle on every site, so a lower one may have been missed.", "These further numbers aren't settled. A state at a charge of −2 isn't counted, since the whole cell rearranged. If it is counted, then by r²SCAN+rVV10's own states, at 0, −1 and −2, the uncounted state at a charge of −2 misses being stable by 0.10 eV."], "on_the_method": {"known_error": "This sort of defect wasn't checked systematically, but donors' levels deeper than 0.1 eV were 0.4 eV from measured ones on average, and anion vacancies' 0.6 eV; formation energies were 0.5 eV off for Schottky and Frenkel pairs, nearly all in halides, and a like calculation of neutral oxygen vacancies was 0.8 eV off."}}, "run_times": {"this_property": ["Our DFT code, r²SCAN single point, 2 runs (38 atoms): 8 s (30 k-points) and 16 s (108 k-points) on 16 vCPUs (AMD EPYC).", "Our DFT code, r²SCAN single point with band energies, 3 runs (38 atoms, 30 k-points): from 12 s (bands at 60 k-points) to 26 s (bands at 101 k-points) on 16 vCPUs (AMD EPYC), summing to 52 s.", "Our DFT code, HSE06 single point with band energies (38 atoms, 16 k-points, bands at 2 k-points): 1.9 min on 16 vCPUs (AMD EPYC).", "Our DFT code, r²SCAN single point with band energies (38 atoms, 48 k-points, bands at 4 k-points): 14 s on 16 vCPUs (AMD EPYC).", "Our DFT code, r²SCAN DFPT Γ-point phonons, permittivity and Born charges with their ground state (38 atoms, 30 k-points, further k-points of its own for the field's response): 82 s on 16 vCPUs (AMD EPYC).", "pydefect, finite-size charge corrections, 11 runs: 2 to 4 s each on 4 vCPUs, summing to 30 s.", "Its runs, timed or not, include those on the perfect crystal, and any on an element, but not those behind its hull of competing phases."]}}